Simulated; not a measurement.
{"formula": "Zr4Ti3", "space_group": "P6_3/m", "property": "orbital make-up of the electronic states", "method": {"name": "r²SCAN, with Löwdin's projections of the states", "program": "our DFT code", "known_error": "In our tests on 61 crystals, our DFT code and VASP agreed within 0.05 eV on a centre and 1 point on a share nine times in ten, but another choice of orbitals often changes a share by 10 to 60% of itself, and typically moves a centre by 0.1 eV, or by 0.3 for an early metal's d and 0.7 for a metal's p."}, "notes": ["Our DFT code projects the states on free atoms' orbitals, made orthogonal by Löwdin's method, and our own script averages over energy, so counts and shares are approximate.", "A shell's centre is the mean energy of the middle 80% of its filled states, over all its element's atoms, and its marks are the means around their 10% and 90% points. Its count includes its share of the bonds, so a formally empty shell has one too.", "Energies are from the Fermi level, and states are counted down to −17 eV. A shell may have gaps between its marks, so its centre is a mean and needn't be a level. Weight in a distant band can pull a mark far out, and the centre too.", "Densities of states are of both spins, and are converged to about 5%, except beside narrow peaks and in dips. Those at the Fermi level are averaged over about 0.1 eV, so beside a steep edge they take in its tail.", "The rest of the states lies in shells that aren't named, such as most elements' outer s, or in no orbital, as between the atoms. Most metals' empty p shells aren't projected on, so their neighbours' counts and shares take in part of that weight."], "structure": {"cell": {"a": 8.303, "c": 4.886}, "sites": [["Zr", "2c", "1/3", "2/3", 0.25], ["Zr", "6h", 0.4523, 0.0907, 0.25], ["Ti", "6h", 0.0377, 0.8211, 0.25]], "relaxed_in": "r²SCAN", "starting_structure": "a calculated one from the Open Quantum Materials Database"}, "values": {"filled_shells": {"Zr 4d": {"electrons_per_atom": 3.2, "centre_eV": -1.53, "lower_mark_eV": -2.8, "upper_mark_eV": -0.4}, "Ti 3d": {"electrons_per_atom": 2.8, "centre_eV": -1.28, "lower_mark_eV": -2.5, "upper_mark_eV": -0.4}}, "states_at_the_fermi_level_per_eV_per_atom": 0.97, "mean_states_per_eV_per_atom_in_ranges_from_the_fermi_level": {"−1.5 to 0 eV": 1.23, "−0.3 to 0 eV": 0.75, "0 to 0.3 eV": 1.16, "0 to 1.5 eV": 1.66}, "shares_at_the_fermi_level_percent": {"Zr 4d": 52, "Ti 3d": 38, "the rest": 10}, "states_at_the_fermi_level_per_eV_per_atom_of_its_element": {"Zr 4d": 0.89, "Ti 3d": 0.85}}, "ground_state": {"method": "r²SCAN", "program": "our DFT code", "energy_above_hull_meV_per_atom": 49, "magnetic_order": "none"}, "notes_on_the_results": {"notes": ["Within 1.5 eV of the Fermi level the density of states, per eV and atom and averaged over about 0.1 eV, is highest (2.10) at +0.70 eV. Within 1.5 eV of the Fermi level it is lowest (0.62) at −0.25 eV."]}, "run_times": {"this_property": ["Our DFT code, r²SCAN single point with density of states (14 atoms, 175 k-points, 1,134-point k-mesh for the density of states): 50 s on 16 vCPUs (Intel Xeon)."]}}